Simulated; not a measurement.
{"formula": "CsYSnTe3", "space_group": "P2_1/m", "property": "spin–orbit splittings at the band edges", "method": {"name": "r²SCAN with spin–orbit coupling", "program": "dft", "known_error": "In our tests on 11 semiconductors with no atom heavier than tellurium, r²SCAN's split-off energies were typically 5% under the measured ones (in Carrier and Wei, arXiv:cond-mat/0403409), while its gaps are usually too narrow, and its spin splittings have had only one test against measurement (Sakano et al., arXiv:1205.3005)."}, "notes": ["The bands, and so the gap, were made self-consistent with spin–orbit coupling, with no atom moved.", "The crystal has an inversion, which with time reversal keeps every level twofold, so no band's spins are split.", "The remaining notes are on the crystal's structure and ground state.", "Without spin–orbit coupling, a narrow gap in r²SCAN+rVV10 of a compound of Sb, Te, Hg or Tl can be too wide as well as too narrow.", "With spin–orbit coupling a gap in r²SCAN+rVV10 is usually too narrow, so it needn't be nearer the real one than the gap without."], "structure": {"cell": {"a": 9.72, "b": 4.41, "c": 12.057, "beta": 111.34}, "sites": [["Cs", "2e", 0.2224, 0.25, 0.2711], ["Y", "2e", 0.6296, 0.25, 0.1557], ["Sn", "2e", 0.1276, 0.25, 0.5539], ["Te", "2e", 0.1278, 0.25, 0.7891], ["Te", "2e", 0.6039, 0.25, 0.8965], ["Te", "2e", 0.6579, 0.25, 0.4233]], "relaxed_in": "r²SCAN+rVV10", "starting_structure": "a calculated one from the Alexandria database"}, "values": {"r²SCAN_gap_without_the_coupling_eV": 1.15, "r²SCAN_gap_with_the_coupling_eV": 1.03, "valence_top_at": "Γ", "conduction_bottom_at": "Γ", "valence_spin_splitting_meV": 0, "valence_spin_splitting_coefficient_α_eV_Å": 0, "conduction_spin_splitting_meV": 0, "conduction_spin_splitting_coefficient_α_eV_Å": 0}, "ground_state": {"method": "r²SCAN+rVV10", "program": "dft", "energy_above_hull_meV_per_atom": 6, "magnetic_order": "none"}, "notes_on_the_results": {"notes": ["Without the coupling, neither edge is a threefold level that lies clear of the other bands, so no split-off energy is given."]}, "run_times": {"this_property": ["r²SCAN single point, 2 runs (12 atoms): 13 s (18 k-points) and 23 s (72 k-points) on 4 vCPUs (Intel Xeon).", "r²SCAN single point with band energies (12 atoms, 18 k-points, bands at 72 k-points): 14 s on 16 vCPUs (Intel Xeon).", "r²SCAN single point with band energies, 2 runs (12 atoms, 18 k-points): 11 s (bands at 5 k-points) and 14 s (bands at 8 k-points) on 4 vCPUs (Intel Xeon).", "r²SCAN+SOC single point with band energies (12 atoms, 18 k-points, with a search for the band edges over many further k-points): 23 s on 16 vCPUs (Intel Xeon).", "Together these used 14 vCPU-minutes."]}}